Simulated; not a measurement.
{"formula": "K6SrI8", "space_group": "Fm-3m", "property": "band gap", "method": {"name": "HSE06, without phonons or spin–orbit coupling, but for the values that name the coupling", "program": "dft"}, "notes": ["The change that spin–orbit coupling makes to the gap is from HSE06 made self-consistent with it."], "values": {"band_gap_eV": 5.13, "gap_type": "direct", "valence_top_at": "Γ", "conduction_bottom_at": "Γ", "least_direct_gap_eV": 5.13, "band_gap_with_spin_orbit_eV": 4.78, "least_direct_gap_with_spin_orbit_eV": 4.78}, "structure": {"cell": {"a": 13.969}, "sites": [["K", "24d", 0, 0.25, 0.25], ["Sr", "4a", 0, 0, 0], ["I", "8c", 0.25, 0.25, 0.25], ["I", "24e", 0.2358, 0, 0]], "relaxed_in": "r²SCAN+rVV10", "starting_structure": "a calculated one from the Alexandria database"}, "ground_state": {"method": "r²SCAN+rVV10", "program": "dft", "energy_above_hull_meV_per_atom": 9, "band_gap_eV": 4.68, "band_gap_with_spin_orbit_eV": 4.36, "magnetic_order": "none"}, "notes_on_the_results": {"on_the_method": {"known_error": "In our tests on ten ionic halides to which it gave 4 to 6 eV, HSE06 was 1.1 to 2.6 eV narrower than the measured band gap."}}, "run_times": {"this_property": ["HSE06 single point with band energies (15 atoms, 2×2×2 k-mesh, bands at 1 k-point): 29 s on 16 vCPUs (Intel Xeon).", "HSE06 single point (15 atoms, 2×2×2 k-mesh): 11 s on 16 vCPUs (Intel Xeon).", "HSE06+SOC single point (15 atoms, 2×2×2 k-mesh): 52 s on 32 vCPUs (Intel Xeon).", "Together these used 38 vCPU-minutes."]}}